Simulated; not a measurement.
{"formula": "LaYCu2O2Te2", "space_group": "P4mm", "property": "piezoelectric response", "method": {"name": "r²SCAN, from the Berry phases and stresses of strained cells, the Born charges and the vibrations at Γ, at 0 K", "program": "dft", "known_error": "In our tests of r²SCAN on three crystals like wurtzite, d₃₃ was 2 to 20% from the measured one, and a soft crystal's coefficients, or those whose electrons' and atoms' parts largely cancel, can be much further off."}, "notes": ["The coefficients are the independent ones of one domain, in Voigt's notation, with x along a and y in the plane of a and b. e is for a held strain, and d for a free crystal. Both change sign in the inverted crystal.", "The values leave out spin–orbit coupling.", "The remaining notes are on the crystal's structure and ground state.", "r²SCAN puts Cu's and Ag's filled d levels too high, so such a compound's gap is typically 0.6 to 1.1 eV too narrow, and can close.", "With spin–orbit coupling a gap in r²SCAN is usually too narrow, so it needn't be nearer the real one than the gap without."], "structure": {"cell": {"a": 4.079, "c": 9.401}, "sites": [["La", "1a", 0, 0, 0], ["Y", "1b", 0.5, 0.5, 0.24], ["Cu", "2c", 0.5, 0, 0.6211], ["O", "2c", 0.5, 0, 0.1323], ["Te", "1a", 0, 0, 0.4416], ["Te", "1b", 0.5, 0.5, 0.7997]], "relaxed_in": "r²SCAN", "starting_structure": "a calculated one from the Open Quantum Materials Database"}, "values": {"largest_longitudinal_e_C_per_m2": null, "largest_longitudinal_d_pC_per_N": null, "largest_shear_d_pC_per_N": null, "size_of_hydrostatic_d_pC_per_N": null, "largest_longitudinal_g_mV_m_per_N": null, "largest_thickness_coupling_k2_percent": null, "largest_shear_thickness_coupling_k2_percent": null, "largest_clamped_film_e31f_C_per_m2": null, "largest_harvesting_figure_GPa": null, "e_C_per_m2": null, "d_pC_per_N": null}, "ground_state": {"method": "r²SCAN", "program": "dft", "energy_above_hull_meV_per_atom": 38, "magnetic_order": "none"}, "notes_on_the_results": {"notes": ["No reliable coefficients were found. With the atoms free, the lowest eigenvalue of the elastic constants, which counts a shear's constant twice, is −14.6 GPa, and still −1.2 GPa with the vibrations and strains stiffened by their likely error, so in this method the structure is mechanically unstable. The lowest eigenvalue belongs to the strain ε₄, with x along a and y in the plane of a and b. What the strained cells gave in r²SCAN follows. Those numbers are for a cell that is held in this shape, and don't count as results. Elastic constants, with the atoms free and no field: C₁₁ = 158, C₁₂ = 43.5, C₁₃ = 52.4, C₃₃ = 95.0, C₄₄ = −7.3 and C₆₆ = 38.5 GPa. Piezoelectric stress coefficients, with x along a and y in the plane of a and b: e₁₅ = −0.32, e₃₁ = −0.24 and e₃₃ = 0.08 C/m²."]}, "run_times": {"this_property": ["r²SCAN DFPT Γ-point phonons, permittivity and Born charges with their ground state (8 atoms, 100 k-points, further k-points of its own for the field's response): 36 s on 16 vCPUs (AMD EPYC).", "r²SCAN single point with Berry-phase polarisation, 5 runs (8 atoms, 256 k-points): 19 to 27 s each on 4 vCPUs (AMD EPYC), summing to 2.0 min.", "Together these used 18 vCPU-minutes."]}}